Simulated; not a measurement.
{"formula": "C8H6O4S2W", "space_group": "P-1", "property": "Bader charges", "method": {"name": "r²SCAN+rVV10, with Bader's analysis of the density", "program": "our DFT code", "known_error": "In our tests on over 100 crystals, our DFT code's and VASP's mean charges of an element differed by 0.01 e in the median, and by about 0.3 e at most, in perchlorates, where our DFT code's match a calculation with all the electrons."}, "notes": ["Sites are numbered by element in the order of the structure's list, and are given only where an element's atoms differ by 0.05 e or more.", "A Bader charge is not an oxidation state: in a salt it's usually smaller, and in an alloy it also counts how the atoms share the space.", "Our own script averages the atoms' charges, and gives any maximum of the density on a bond between two like atoms of a non-metal or metalloid to those atoms.", "The values leave out spin–orbit coupling."], "caution": "The crystal's structure or ground state is in some doubt; see the notes after the results.", "values": {"mean_charges_e": {"W": 1.68, "H": 0.04, "C": 0.41, "O": -1.16, "S": -0.26}, "charges_of_unlike_sites_e": {"C1": -0.18, "C2": 0.92, "C3": -0.16, "C4": 0.9, "C5": -0.01, "C6": 0.9, "C7": -0.02, "C8": 0.9}, "mean_basin_volumes_Å3": {"W": 14.3, "H": 6.4, "C": 10.3, "O": 19.7, "S": 26.3}}, "structure": {"cell": {"a": 6.827, "b": 7.483, "c": 12.104, "alpha": 95.04, "beta": 97.68, "gamma": 115.45}, "sites": [["W", "2i", -0.0014, 0.194, 0.2153], ["H", "2i", 0.1041, 0.3011, 0.6788], ["H", "2i", 0.1705, 0.6264, 0.3753], ["H", "2i", 0.2476, 0.171, 0.63], ["H", "2i", 0.3164, 0.8913, 0.4017], ["H", "2i", 0.3542, 0.4316, 0.6315], ["H", "2i", 0.414, 0.7467, 0.4793], ["C", "2i", 0.0782, 0.2559, 0.4983], ["C", "2i", 0.1066, 0.6377, 0.8756], ["C", "2i", 0.1311, 0.7638, 0.5286], ["C", "2i", 0.1247, 0.0049, 0.1684], ["C", "2i", 0.2017, 0.2916, 0.6164], ["C", "2i", 0.2566, 0.0163, 0.9001], ["C", "2i", 0.2658, 0.7565, 0.4415], ["C", "2i", 0.2775, 0.3803, 0.1668], ["O", "2i", 0.1587, 0.5362, 0.9245], ["O", "2i", 0.1918, 0.8937, 0.1433], ["O", "2i", 0.3984, 0.1399, 0.9653], ["O", "2i", 0.4366, 0.4936, 0.1434], ["S", "2i", 0.2226, 0.2438, 0.3936], ["S", "2i", 0.2558, 0.8022, 0.6688]], "relaxed_in": "r²SCAN+rVV10", "starting_structure": "a measured one from the Crystallography Open Database"}, "ground_state": {"method": "r²SCAN+rVV10", "program": "our DFT code", "energy_above_hull_meV_per_atom": 344, "magnetic_order": "none"}, "notes_on_the_results": {"notes": ["The basins leave out 2% of the cell, where the density is under 0.001 electrons per bohr³.", "The remaining notes are on the crystal's structure and ground state.", "In our tests on crystals of molecules, so narrow a gap in r²SCAN+rVV10 was typically 25 to 40% narrower than HSE06's."]}, "run_times": {"this_property": ["Our DFT code, r²SCAN+rVV10 single point with Bader charges (42 atoms, 80 k-points): 61 s on 16 vCPUs (AMD EPYC)."]}}